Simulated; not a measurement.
{"material": "amorphous Hf₀.₅In₀.₅O₁.₅N₀.₁₇ on 4H-SiC", "family": "amorphous insulators on GaN and silicon carbide", "design": {"channel": "4H-SiC", "host": "Hf", "guest": "In", "share": 0.5, "nitrogen": 0.1}, "what": "one periodic stack of amorphous Hf₀.₅In₀.₅O₁.₅N₀.₁₇ and 4H-SiC(0001), with two interfaces", "formula": "Hf19In19C120H24N7O68Si120", "method": "Quenched from the melt with the learned potential PET-MAD, and partly relaxed in r²SCAN with the channel's inner planes held. The barriers use this stack's line-up, HSE06 edges for the channel, and dielectric-dependent PBE0 edges for the vibrating glass. The channel is two mirrored halves, whose backs are capped with hydrogen and face each other across a gap.", "check_against_measurements": {"summary": "Barriers for holes were compared with 18 photoemission values from three groups, mostly of simple oxides on GaN. A change of insulator within one group's values was 0.63 eV off, against 1.03 eV for predicting no change, but among the metal oxides alone it was hardly better than predicting no change. Barriers for electrons failed the same check (1.6 eV off, no better than no change), and oxynitrides, the interface's own dipole and the other properties are unchecked.", "properties": {"barrier for holes": {"bar": "missed, with an error in a change of 0.63 eV, where 0.5 was allowed and predicting no change gives 1.03", "least_change_taken_as_resolved": "0.65 eV"}}, "failed": {"barrier for electrons": "an error in a change of 1.63 eV, against a bar of 0.50 and 1.60 for predicting no change"}}, "known_limit": "Against 12 measured cases on GaN and SiC, ten of this method's conduction edges were within about 0.8 eV, as often high as low. MgO's was about 3 eV too low, and that of an oxide of Al and Ti 1.5 eV too high. So a change in the barrier for electrons between insulators was no better than predicting none.", "caveats": ["By our own rule, a cell is partly crystallised if its cations' strongest Bragg peak is over half a perfect crystal's. Glassy ones have 0.15 to 0.4 of it, and some lie between.", "The hybrid's gaps of these glasses can miss those of real films by about 2 eV either way. Silica's is 9.9 eV against a measured 8.9 (Afanas'ev and Stesmans, 2000), and MgO's barriers on GaN are 2.3 eV for holes and 0.1 for electrons, against a measured 1.2 and 2.8 (Supardan and colleagues, 2019)."], "against_photoemission": "This very pair wasn't compared. In the check's Al₂Hf₂O₇ on 4H-SiC, the insulator's conduction edge over the channel's valence edge is 0.24 eV below one group's measured value, and the barrier for holes is 1.01 eV above one group's measured value. In the check's HfO₂ on 4H-SiC, the insulator's conduction edge over the channel's valence edge is 0.23 eV above one group's measured value, and the barrier for holes is 0.57 eV above one group's measured value. Nitrogen moves the valence edge, and this design may miss by another amount.", "quench_ps": 13.8, "partly_crystallised": false, "strongest_bragg_peak_of_the_cations": 0.327, "barriers_ev": {"electrons": -0.945, "holes": 1.412}, "r2scan_gap_at_one_k_point_ev": 2.35, "largest_force_left_ev_angstrom": 0.063, "structure_from_learned_potential": {"lattice_angstrom": [[9.228, 5.328, 0.0], [-9.228, 5.328, 0.0], [0.0, 0.0, 44.163]], "sites_fractional": [["Si", 0.9988, 0.4977, 0.6209], ["Si", 0.1659, 0.833, 0.6205], ["Si", 0.999, 0.9999, 0.6206], ["Si", 0.162, 0.329, 0.618], ["Si", 0.3326, 0.6677, 0.6196], ["Si", 0.3272, 0.1641, 0.6203], ["Si", 0.4929, 0.4962, 0.6218], ["Si", 0.6679, 0.8316, 0.6199], ["Si", 0.497, 0.9957, 0.6211], ["Si", 0.6607, 0.3303, 0.6217], ["Si", 0.8308, 0.6616, 0.6216], ["Si", 0.8287, 0.1622, 0.6199], ["C", 0.1651, 0.6659, 0.6064], ["C", 0.3326, 0.999, 0.6064], ["C", 0.1631, 0.1637, 0.6049], ["C", 0.3302, 0.4991, 0.6061], ["C", 0.5003, 0.832, 0.606], ["C", 0.4961, 0.3319, 0.6071], ["C", 0.6636, 0.6619, 0.6074], ["C", 0.8327, 0.9984, 0.6057], ["C", 0.6628, 0.1646, 0.6071], ["C", 0.8303, 0.4962, 0.607], ["C", 0.9968, 0.8309, 0.6073], ["C", 0.9953, 0.33, 0.6059], ["Si", 0.1663, 0.6666, 0.5636], ["Si", 0.3334, 0.9999, 0.5637], ["Si", 0.1659, 0.1658, 0.5629], ["Si", 0.3332, 0.5001, 0.5633], ["Si", 0.5001, 0.8333, 0.5634], ["Si", 0.4995, 0.3333, 0.5639], ["Si", 0.6661, 0.6654, 0.564], ["Si", 0.8335, 0.9999, 0.5633], ["Si", 0.6658, 0.1664, 0.5639], ["Si", 0.8326, 0.4993, 0.564], ["Si", 0.9993, 0.8328, 0.5639], ["Si", 0.9987, 0.3326, 0.5633], ["C", 0.1667, 0.5, 0.5494], ["C", 0.3333, 0.8333, 0.5494], ["C", 0.1667, 1.0, 0.5494], ["C", 0.3333, 0.3333, 0.5494], ["C", 0.5, 0.6667, 0.5494], ["C", 0.5, 0.1667, 0.5494], ["C", 0.6667, 0.5, 0.5494], ["C", 0.8333, 0.8333, 0.5494], ["C", 0.6667, 1.0, 0.5494], ["C", 0.8333, 0.3333, 0.5494], ["C", 0.0, 0.6667, 0.5494], ["C", 0.0, 0.1667, 0.5494], ["Si", 0.1667, 0.5, 0.5065], ["Si", 0.3333, 0.8333, 0.5065], ["Si", 0.1667, 1.0, 0.5065], ["Si", 0.3333, 0.3333, 0.5065], ["Si", 0.5, 0.6667, 0.5065], ["Si", 0.5, 0.1667, 0.5065], ["Si", 0.6667, 0.5, 0.5065], ["Si", 0.8333, 0.8333, 0.5065], ["Si", 0.6667, 1.0, 0.5065], ["Si", 0.8333, 0.3333, 0.5065], ["Si", 0.0, 0.6667, 0.5065], ["Si", 0.0, 0.1667, 0.5065], ["C", 0.1667, 0.6667, 0.4922], ["C", 0.3333, 0.0, 0.4922], ["C", 0.1667, 0.1667, 0.4922], ["C", 0.3333, 0.5, 0.4922], ["C", 0.5, 0.8333, 0.4922], ["C", 0.5, 0.3333, 0.4922], ["C", 0.6667, 0.6667, 0.4922], ["C", 0.8333, 0.0, 0.4922], ["C", 0.6667, 0.1667, 0.4922], ["C", 0.8333, 0.5, 0.4922], ["C", 0.0, 0.8333, 0.4922], ["C", 0.0, 0.3333, 0.4922], ["Si", 0.1667, 0.6667, 0.4495], ["Si", 0.3333, 0.0, 0.4495], ["Si", 0.1667, 0.1667, 0.4495], ["Si", 0.3333, 0.5, 0.4495], ["Si", 0.5, 0.8333, 0.4495], ["Si", 0.5, 0.3333, 0.4495], ["Si", 0.6667, 0.6667, 0.4495], ["Si", 0.8333, 0.0, 0.4495], ["Si", 0.6667, 0.1667, 0.4495], ["Si", 0.8333, 0.5, 0.4495], ["Si", 0.0, 0.8333, 0.4495], ["Si", 0.0, 0.3333, 0.4495], ["C", 1.0, 0.5, 0.4354], ["C", 0.1667, 0.8333, 0.4354], ["C", 0.0, 0.0, 0.4354], ["C", 0.1667, 0.3333, 0.4354], ["C", 0.3333, 0.6667, 0.4354], ["C", 0.3333, 0.1667, 0.4354], ["C", 0.5, 0.5, 0.4354], ["C", 0.6667, 0.8333, 0.4354], ["C", 0.5, 1.0, 0.4354], ["C", 0.6667, 0.3333, 0.4354], ["C", 0.8333, 0.6667, 0.4354], ["C", 0.8333, 0.1667, 0.4354], ["Si", 1.0, 0.5, 0.3925], ["Si", 0.1667, 0.8333, 0.3925], ["Si", 0.0, 0.0, 0.3925], ["Si", 0.1667, 0.3333, 0.3925], ["Si", 0.3333, 0.6667, 0.3925], ["Si", 0.3333, 0.1667, 0.3925], ["Si", 0.5, 0.5, 0.3925], ["Si", 0.6667, 0.8333, 0.3925], ["Si", 0.5, 1.0, 0.3925], ["Si", 0.6667, 0.3333, 0.3925], ["Si", 0.8333, 0.6667, 0.3925], ["Si", 0.8333, 0.1667, 0.3925], ["C", 0.1667, 0.6667, 0.3782], ["C", 0.3333, 0.0, 0.3782], ["C", 0.1667, 0.1667, 0.3782], ["C", 0.3333, 0.5, 0.3782], ["C", 0.5, 0.8333, 0.3782], ["C", 0.5, 0.3333, 0.3782], ["C", 0.6667, 0.6667, 0.3782], ["C", 0.8333, 0.0, 0.3782], ["C", 0.6667, 0.1667, 0.3782], ["C", 0.8333, 0.5, 0.3782], ["C", 0.0, 0.8333, 0.3782], ["C", 0.0, 0.3333, 0.3782], ["H", 0.1667, 0.6667, 0.354], ["H", 0.3333, 0.0, 0.354], ["H", 0.1667, 0.1667, 0.354], ["H", 0.3333, 0.5, 0.354], ["H", 0.5, 0.8333, 0.354], ["H", 0.5, 0.3333, 0.354], ["H", 0.6667, 0.6667, 0.354], ["H", 0.8333, 0.0, 0.354], ["H", 0.6667, 0.1667, 0.354], ["H", 0.8333, 0.5, 0.354], ["H", 0.0, 0.8333, 0.354], ["H", 0.0, 0.3333, 0.354], ["Si", 0.9997, 0.5044, 0.0003], ["Si", 0.1675, 0.8386, 0.0019], ["Si", 0.0006, 0.0041, 0.9983], ["Si", 0.1667, 0.3373, 0.9981], ["Si", 0.3314, 0.6742, 0.0001], ["Si", 0.3334, 0.1688, 0.0002], ["Si", 0.4966, 0.5067, 0.999], ["Si", 0.6677, 0.8401, 0.0001], ["Si", 0.5021, 0.0042, 0.0003], ["Si", 0.6615, 0.337, 0.9992], ["Si", 0.8349, 0.671, 0.0005], ["Si", 0.8328, 0.1683, 0.9989], ["C", 0.1643, 0.6701, 0.0149], ["C", 0.3357, 0.0041, 0.0147], ["C", 0.1669, 0.1704, 0.0131], ["C", 0.3303, 0.5045, 0.0136], ["C", 0.5007, 0.8379, 0.0144], ["C", 0.4975, 0.3381, 0.0138], ["C", 0.6669, 0.6712, 0.0134], ["C", 0.8348, 0.0046, 0.0138], ["C", 0.6677, 0.1716, 0.0134], ["C", 0.8312, 0.5019, 0.0139], ["C", 1.0, 0.8381, 0.0143], ["C", 0.9993, 0.3356, 0.013], ["Si", 0.1661, 0.6668, 0.0573], ["Si", 0.334, 0.0008, 0.0573], ["Si", 0.1666, 0.1675, 0.0564], ["Si", 0.3325, 0.5004, 0.0565], ["Si", 0.5002, 0.8341, 0.0571], ["Si", 0.4995, 0.3343, 0.0567], ["Si", 0.6666, 0.6674, 0.0566], ["Si", 0.8338, 0.001, 0.0567], ["Si", 0.6672, 0.1676, 0.0566], ["Si", 0.8328, 0.5001, 0.0569], ["Si", 0.9997, 0.8343, 0.057], ["Si", 0.9999, 0.3334, 0.0564], ["C", 0.1667, 0.5, 0.0711], ["C", 0.3333, 0.8333, 0.0711], ["C", 0.1667, 1.0, 0.0711], ["C", 0.3333, 0.3333, 0.0711], ["C", 0.5, 0.6667, 0.0711], ["C", 0.5, 0.1667, 0.0711], ["C", 0.6667, 0.5, 0.0711], ["C", 0.8333, 0.8333, 0.0711], ["C", 0.6667, 1.0, 0.0711], ["C", 0.8333, 0.3333, 0.0711], ["C", 0.0, 0.6667, 0.0711], ["C", 0.0, 0.1667, 0.0711], ["Si", 0.1667, 0.5, 0.114], ["Si", 0.3333, 0.8333, 0.114], ["Si", 0.1667, 1.0, 0.114], ["Si", 0.3333, 0.3333, 0.114], ["Si", 0.5, 0.6667, 0.114], ["Si", 0.5, 0.1667, 0.114], ["Si", 0.6667, 0.5, 0.114], ["Si", 0.8333, 0.8333, 0.114], ["Si", 0.6667, 1.0, 0.114], ["Si", 0.8333, 0.3333, 0.114], ["Si", 0.0, 0.6667, 0.114], ["Si", 0.0, 0.1667, 0.114], ["C", 0.1667, 0.6667, 0.1283], ["C", 0.3333, 0.0, 0.1283], ["C", 0.1667, 0.1667, 0.1283], ["C", 0.3333, 0.5, 0.1283], ["C", 0.5, 0.8333, 0.1283], ["C", 0.5, 0.3333, 0.1283], ["C", 0.6667, 0.6667, 0.1283], ["C", 0.8333, 0.0, 0.1283], ["C", 0.6667, 0.1667, 0.1283], ["C", 0.8333, 0.5, 0.1283], ["C", 0.0, 0.8333, 0.1283], ["C", 0.0, 0.3333, 0.1283], ["Si", 0.1667, 0.6667, 0.171], ["Si", 0.3333, 0.0, 0.171], ["Si", 0.1667, 0.1667, 0.171], ["Si", 0.3333, 0.5, 0.171], ["Si", 0.5, 0.8333, 0.171], ["Si", 0.5, 0.3333, 0.171], ["Si", 0.6667, 0.6667, 0.171], ["Si", 0.8333, 0.0, 0.171], ["Si", 0.6667, 0.1667, 0.171], ["Si", 0.8333, 0.5, 0.171], ["Si", 0.0, 0.8333, 0.171], ["Si", 0.0, 0.3333, 0.171], ["C", 1.0, 0.5, 0.1852], ["C", 0.1667, 0.8333, 0.1852], ["C", 0.0, 0.0, 0.1852], ["C", 0.1667, 0.3333, 0.1852], ["C", 0.3333, 0.6667, 0.1852], ["C", 0.3333, 0.1667, 0.1852], ["C", 0.5, 0.5, 0.1852], ["C", 0.6667, 0.8333, 0.1852], ["C", 0.5, 1.0, 0.1852], ["C", 0.6667, 0.3333, 0.1852], ["C", 0.8333, 0.6667, 0.1852], ["C", 0.8333, 0.1667, 0.1852], ["Si", 1.0, 0.5, 0.228], ["Si", 0.1667, 0.8333, 0.228], ["Si", 0.0, 0.0, 0.228], ["Si", 0.1667, 0.3333, 0.228], ["Si", 0.3333, 0.6667, 0.228], ["Si", 0.3333, 0.1667, 0.228], ["Si", 0.5, 0.5, 0.228], ["Si", 0.6667, 0.8333, 0.228], ["Si", 0.5, 1.0, 0.228], ["Si", 0.6667, 0.3333, 0.228], ["Si", 0.8333, 0.6667, 0.228], ["Si", 0.8333, 0.1667, 0.228], ["C", 0.1667, 0.6667, 0.2423], ["C", 0.3333, 0.0, 0.2423], ["C", 0.1667, 0.1667, 0.2423], ["C", 0.3333, 0.5, 0.2423], ["C", 0.5, 0.8333, 0.2423], ["C", 0.5, 0.3333, 0.2423], ["C", 0.6667, 0.6667, 0.2423], ["C", 0.8333, 0.0, 0.2423], ["C", 0.6667, 0.1667, 0.2423], ["C", 0.8333, 0.5, 0.2423], ["C", 0.0, 0.8333, 0.2423], ["C", 0.0, 0.3333, 0.2423], ["H", 0.1667, 0.6667, 0.2666], ["H", 0.3333, 0.0, 0.2666], ["H", 0.1667, 0.1667, 0.2666], ["H", 0.3333, 0.5, 0.2666], ["H", 0.5, 0.8333, 0.2666], ["H", 0.5, 0.3333, 0.2666], ["H", 0.6667, 0.6667, 0.2666], ["H", 0.8333, 0.0, 0.2666], ["H", 0.6667, 0.1667, 0.2666], ["H", 0.8333, 0.5, 0.2666], ["H", 0.0, 0.8333, 0.2666], ["H", 0.0, 0.3333, 0.2666], ["In", 0.3299, 0.5491, 0.935], ["In", 0.6392, 0.8947, 0.7513], ["O", 0.6511, 0.3303, 0.6592], ["O", 0.821, 0.145, 0.6574], ["In", 0.0151, 0.6903, 0.9353], ["O", 0.4698, 0.4886, 0.6592], ["O", 0.9963, 0.9235, 0.8268], ["O", 0.6064, 0.7796, 0.7107], ["Hf", 0.3361, 0.9842, 0.9337], ["In", 0.0391, 0.2169, 0.8136], ["In", 0.6862, 0.6831, 0.9363], ["O", 0.7151, 0.8033, 0.8402], ["In", 0.7435, 0.7166, 0.694], ["Hf", 0.6878, 0.4329, 0.7562], ["Hf", 0.1526, 0.8723, 0.8087], ["O", 0.0016, 0.0038, 0.9614], ["N", 0.1866, 0.8401, 0.7209], ["O", 0.6261, 0.4741, 0.9115], ["In", 0.4672, 0.3171, 0.69], ["O", 0.3522, 0.4803, 0.7835], ["O", 0.9717, 0.6952, 0.7858], ["O", 0.6715, 0.852, 0.9628], ["O", 0.7845, 0.3878, 0.8529], ["O", 0.4493, 0.8115, 0.8434], ["Hf", 0.3255, 0.6744, 0.804], ["O", 0.8736, 0.0842, 0.8445], ["O", 0.9013, 0.519, 0.906], ["O", 0.346, 0.5423, 0.8382], ["O", 0.0914, 0.0792, 0.8897], ["O", 0.5051, 0.0056, 0.9625], ["O", 0.6492, 0.3357, 0.962], ["O", 0.0054, 0.2996, 0.9002], ["Hf", 0.1799, 0.405, 0.8714], ["O", 0.0032, 0.4961, 0.6575], ["O", 0.3178, 0.3775, 0.9048], ["O", 0.5067, 0.9496, 0.72], ["O", 0.5003, 0.9804, 0.6582], ["N", 0.4912, 0.5131, 0.9603], ["O", 0.9975, 0.5098, 0.9628], ["Hf", 0.8086, 0.738, 0.807], ["O", 0.1608, 0.0038, 0.7729], ["In", 0.0658, 0.6484, 0.7447], ["Hf", 0.0047, 0.0115, 0.7499], ["Hf", 0.9502, 0.5114, 0.8216], ["O", 0.2781, 0.613, 0.7186], ["O", 0.6999, 0.0783, 0.7807], ["O", 0.8351, 0.7475, 0.8958], ["In", 0.3181, 0.803, 0.6918], ["O", 0.6442, 0.5399, 0.7908], ["O", 0.3356, 0.6691, 0.6572], ["O", 0.3157, 0.8614, 0.7857], ["In", 0.0194, 0.1543, 0.9306], ["O", 0.3606, 0.1102, 0.707], ["N", 0.8747, 0.4486, 0.7314], ["Hf", 0.6363, 0.9702, 0.9279], ["O", 0.3937, 0.1547, 0.9058], ["O", 0.8838, 0.6501, 0.8397], ["O", 0.6413, 0.1138, 0.8423], ["Hf", 0.2164, 0.4254, 0.7493], ["In", 0.5179, 0.6821, 0.8677], ["Hf", 0.2878, 0.4902, 0.6848], ["In", 0.824, 0.3451, 0.9372], ["O", 0.7053, 0.1773, 0.9075], ["O", 0.1468, 0.5484, 0.7752], ["N", 0.0439, 0.2236, 0.7668], ["O", 0.8085, 0.997, 0.9028], ["O", 0.2284, 0.2747, 0.8404], ["O", 0.8285, 0.6483, 0.6591], ["In", 0.8371, 0.4684, 0.6854], ["O", 0.5796, 0.5272, 0.8539], ["O", 0.4499, 0.9205, 0.9074], ["O", 0.1744, 0.8489, 0.9648], ["O", 0.3406, 0.1592, 0.9627], ["N", 0.8225, 0.0772, 0.7178], ["O", 0.1553, 0.3254, 0.6552], ["In", 0.2903, 0.1436, 0.8652], ["O", 0.8282, 0.1633, 0.9607], ["O", 0.5289, 0.7765, 0.7886], ["O", 0.0078, 0.0122, 0.6579], ["O", 0.1709, 0.8387, 0.9067], ["Hf", 0.992, 0.1729, 0.687], ["O", 0.2603, 0.5991, 0.8919], ["In", 0.5969, 0.203, 0.8058], ["O", 0.9425, 0.8576, 0.7143], ["Hf", 0.1572, 0.9785, 0.6899], ["O", 0.8447, 0.6773, 0.9628], ["N", 0.0207, 0.3772, 0.8402], ["O", 0.3245, 0.6914, 0.9638], ["Hf", 0.7621, 0.5408, 0.8767], ["O", 0.2634, 0.9565, 0.8468], ["Hf", 0.4452, 0.4286, 0.8186], ["In", 0.3692, 0.0181, 0.7483], ["O", 0.1201, 0.1269, 0.7124], ["O", 0.1667, 0.3386, 0.9605], ["Hf", 0.9082, 0.9332, 0.8704], ["O", 0.3564, 0.4093, 0.7169], ["O", 0.5508, 0.7384, 0.9121], ["O", 0.4485, 0.2482, 0.8278], ["O", 0.6595, 0.4974, 0.7125], ["Hf", 0.8244, 0.2278, 0.8683], ["In", 0.8579, 0.25, 0.7514], ["Hf", 0.6519, 0.9714, 0.6871], ["O", 0.3104, 0.1611, 0.6567], ["Hf", 0.4509, 0.3363, 0.9323], ["O", 0.1585, 0.6864, 0.8295], ["In", 0.6537, 0.9489, 0.8209], ["In", 0.2859, 0.7998, 0.8726], ["N", 0.5355, 0.2312, 0.7615], ["O", 0.8103, 0.3839, 0.7892], ["O", 0.0878, 0.3612, 0.7079], ["O", 0.6807, 0.8383, 0.6568], ["O", 0.8199, 0.8722, 0.7727], ["O", 0.1735, 0.8429, 0.6574]]}, "structure_after_r2scan": {"lattice_angstrom": [[9.228, 5.328, 0.0], [-9.228, 5.328, 0.0], [0.0, 0.0, 44.163]], "sites_fractional": [["Si", 0.0006, 0.4973, 0.6209], ["Si", 0.1673, 0.8321, 0.6205], ["Si", 0.0008, 0.9993, 0.6207], ["Si", 0.1641, 0.329, 0.618], ["Si", 0.3337, 0.6668, 0.6195], ["Si", 0.329, 0.1634, 0.6203], ["Si", 0.4952, 0.4961, 0.6215], ["Si", 0.6693, 0.8309, 0.6199], ["Si", 0.4992, 0.995, 0.6213], ["Si", 0.6628, 0.3298, 0.6217], ["Si", 0.8328, 0.6612, 0.6216], ["Si", 0.831, 0.1621, 0.6202], ["C", 0.1664, 0.6654, 0.6064], ["C", 0.3343, 0.9984, 0.6066], ["C", 0.1649, 0.1636, 0.6051], ["C", 0.3318, 0.4986, 0.6061], ["C", 0.5015, 0.8313, 0.6061], ["C", 0.4978, 0.3313, 0.6071], ["C", 0.6655, 0.6618, 0.6074], ["C", 0.8341, 0.9982, 0.6059], ["C", 0.6647, 0.1642, 0.6074], ["C", 0.8319, 0.4957, 0.6071], ["C", 0.9985, 0.8305, 0.6073], ["C", 0.9971, 0.3296, 0.606], ["Si", 0.1665, 0.6665, 0.5636], ["Si", 0.3339, 0.9998, 0.5638], ["Si", 0.166, 0.1657, 0.563], ["Si", 0.3334, 0.5, 0.5633], ["Si", 0.5003, 0.8332, 0.5635], ["Si", 0.4998, 0.3331, 0.564], ["Si", 0.6664, 0.6654, 0.564], ["Si", 0.8339, 0.9999, 0.5634], ["Si", 0.6661, 0.1663, 0.564], ["Si", 0.8329, 0.4991, 0.564], ["Si", 0.9995, 0.8328, 0.564], ["Si", 0.9989, 0.3324, 0.5634], ["C", 0.1667, 0.5, 0.5494], ["C", 0.3333, 0.8333, 0.5494], ["C", 0.1667, 1.0, 0.5494], ["C", 0.3333, 0.3333, 0.5494], ["C", 0.5, 0.6667, 0.5494], ["C", 0.5, 0.1667, 0.5494], ["C", 0.6667, 0.5, 0.5494], ["C", 0.8333, 0.8333, 0.5494], ["C", 0.6667, 1.0, 0.5494], ["C", 0.8333, 0.3333, 0.5494], ["C", 0.0, 0.6667, 0.5494], ["C", 0.0, 0.1667, 0.5494], ["Si", 0.1667, 0.5, 0.5065], ["Si", 0.3333, 0.8333, 0.5065], ["Si", 0.1667, 1.0, 0.5065], ["Si", 0.3333, 0.3333, 0.5065], ["Si", 0.5, 0.6667, 0.5065], ["Si", 0.5, 0.1667, 0.5065], ["Si", 0.6667, 0.5, 0.5065], ["Si", 0.8333, 0.8333, 0.5065], ["Si", 0.6667, 1.0, 0.5065], ["Si", 0.8333, 0.3333, 0.5065], ["Si", 0.0, 0.6667, 0.5065], ["Si", 0.0, 0.1667, 0.5065], ["C", 0.1667, 0.6667, 0.4922], ["C", 0.3333, 0.0, 0.4922], ["C", 0.1667, 0.1667, 0.4922], ["C", 0.3333, 0.5, 0.4922], ["C", 0.5, 0.8333, 0.4922], ["C", 0.5, 0.3333, 0.4922], ["C", 0.6667, 0.6667, 0.4922], ["C", 0.8333, 0.0, 0.4922], ["C", 0.6667, 0.1667, 0.4922], ["C", 0.8333, 0.5, 0.4922], ["C", 0.0, 0.8333, 0.4922], ["C", 0.0, 0.3333, 0.4922], ["Si", 0.1667, 0.6667, 0.4495], ["Si", 0.3333, 0.0, 0.4495], ["Si", 0.1667, 0.1667, 0.4495], ["Si", 0.3333, 0.5, 0.4495], ["Si", 0.5, 0.8333, 0.4495], ["Si", 0.5, 0.3333, 0.4495], ["Si", 0.6667, 0.6667, 0.4495], ["Si", 0.8333, 0.0, 0.4495], ["Si", 0.6667, 0.1667, 0.4495], ["Si", 0.8333, 0.5, 0.4495], ["Si", 0.0, 0.8333, 0.4495], ["Si", 0.0, 0.3333, 0.4495], ["C", 1.0, 0.5, 0.4354], ["C", 0.1667, 0.8333, 0.4354], ["C", 0.0, 0.0, 0.4354], ["C", 0.1667, 0.3333, 0.4354], ["C", 0.3333, 0.6667, 0.4354], ["C", 0.3333, 0.1667, 0.4354], ["C", 0.5, 0.5, 0.4354], ["C", 0.6667, 0.8333, 0.4354], ["C", 0.5, 1.0, 0.4354], ["C", 0.6667, 0.3333, 0.4354], ["C", 0.8333, 0.6667, 0.4354], ["C", 0.8333, 0.1667, 0.4354], ["Si", 1.0, 0.5, 0.3925], ["Si", 0.1667, 0.8333, 0.3925], ["Si", 0.0, 0.0, 0.3925], ["Si", 0.1667, 0.3333, 0.3925], ["Si", 0.3333, 0.6667, 0.3925], ["Si", 0.3333, 0.1667, 0.3925], ["Si", 0.5, 0.5, 0.3925], ["Si", 0.6667, 0.8333, 0.3925], ["Si", 0.5, 1.0, 0.3925], ["Si", 0.6667, 0.3333, 0.3925], ["Si", 0.8333, 0.6667, 0.3925], ["Si", 0.8333, 0.1667, 0.3925], ["C", 0.1667, 0.6667, 0.3782], ["C", 0.3333, 0.0, 0.3782], ["C", 0.1667, 0.1667, 0.3782], ["C", 0.3333, 0.5, 0.3782], ["C", 0.5, 0.8333, 0.3782], ["C", 0.5, 0.3333, 0.3782], ["C", 0.6667, 0.6667, 0.3782], ["C", 0.8333, 0.0, 0.3782], ["C", 0.6667, 0.1667, 0.3782], ["C", 0.8333, 0.5, 0.3782], ["C", 0.0, 0.8333, 0.3782], ["C", 0.0, 0.3333, 0.3782], ["H", 0.1667, 0.6667, 0.354], ["H", 0.3333, 0.0, 0.354], ["H", 0.1667, 0.1667, 0.354], ["H", 0.3333, 0.5, 0.354], ["H", 0.5, 0.8333, 0.354], ["H", 0.5, 0.3333, 0.354], ["H", 0.6667, 0.6667, 0.354], ["H", 0.8333, 0.0, 0.354], ["H", 0.6667, 0.1667, 0.354], ["H", 0.8333, 0.5, 0.354], ["H", 0.0, 0.8333, 0.354], ["H", 0.0, 0.3333, 0.354], ["Si", 0.0012, 0.5027, 0.0006], ["Si", 0.1687, 0.8369, 0.0018], ["Si", 0.0016, 0.002, 0.9987], ["Si", 0.1681, 0.3354, 0.9983], ["Si", 0.3322, 0.6719, 0.0], ["Si", 0.3344, 0.1662, 0.0004], ["Si", 0.4985, 0.5048, 0.9991], ["Si", 0.6692, 0.838, 0.0004], ["Si", 0.5038, 0.0022, 0.0005], ["Si", 0.663, 0.3348, 0.9997], ["Si", 0.8372, 0.6694, 0.0006], ["Si", 0.8341, 0.1663, 0.9993], ["C", 0.1658, 0.6688, 0.015], ["C", 0.3369, 0.0021, 0.0147], ["C", 0.1681, 0.1686, 0.0133], ["C", 0.3319, 0.503, 0.0136], ["C", 0.5017, 0.8356, 0.0144], ["C", 0.4986, 0.3361, 0.0139], ["C", 0.6688, 0.6695, 0.0135], ["C", 0.8358, 0.0027, 0.0141], ["C", 0.6689, 0.1699, 0.0137], ["C", 0.8325, 0.5003, 0.0141], ["C", 0.0015, 0.8364, 0.0144], ["C", 0.0007, 0.3341, 0.0131], ["Si", 0.1663, 0.6667, 0.0573], ["Si", 0.3342, 0.0004, 0.0573], ["Si", 0.1668, 0.1671, 0.0564], ["Si", 0.3327, 0.5001, 0.0565], ["Si", 0.5003, 0.8336, 0.057], ["Si", 0.4996, 0.3339, 0.0568], ["Si", 0.6669, 0.667, 0.0567], ["Si", 0.834, 0.0006, 0.0568], ["Si", 0.6673, 0.1672, 0.0567], ["Si", 0.8329, 0.4997, 0.0569], ["Si", 1.0, 0.834, 0.057], ["Si", 0.0001, 0.3331, 0.0565], ["C", 0.1667, 0.5, 0.0711], ["C", 0.3333, 0.8333, 0.0711], ["C", 0.1667, 1.0, 0.0711], ["C", 0.3333, 0.3333, 0.0711], ["C", 0.5, 0.6667, 0.0711], ["C", 0.5, 0.1667, 0.0711], ["C", 0.6667, 0.5, 0.0711], ["C", 0.8333, 0.8333, 0.0711], ["C", 0.6667, 1.0, 0.0711], ["C", 0.8333, 0.3333, 0.0711], ["C", 0.0, 0.6667, 0.0711], ["C", 0.0, 0.1667, 0.0711], ["Si", 0.1667, 0.5, 0.114], ["Si", 0.3333, 0.8333, 0.114], ["Si", 0.1667, 1.0, 0.114], ["Si", 0.3333, 0.3333, 0.114], ["Si", 0.5, 0.6667, 0.114], ["Si", 0.5, 0.1667, 0.114], ["Si", 0.6667, 0.5, 0.114], ["Si", 0.8333, 0.8333, 0.114], ["Si", 0.6667, 1.0, 0.114], ["Si", 0.8333, 0.3333, 0.114], ["Si", 0.0, 0.6667, 0.114], ["Si", 0.0, 0.1667, 0.114], ["C", 0.1667, 0.6667, 0.1283], ["C", 0.3333, 0.0, 0.1283], ["C", 0.1667, 0.1667, 0.1283], ["C", 0.3333, 0.5, 0.1283], ["C", 0.5, 0.8333, 0.1283], ["C", 0.5, 0.3333, 0.1283], ["C", 0.6667, 0.6667, 0.1283], ["C", 0.8333, 0.0, 0.1283], ["C", 0.6667, 0.1667, 0.1283], ["C", 0.8333, 0.5, 0.1283], ["C", 0.0, 0.8333, 0.1283], ["C", 0.0, 0.3333, 0.1283], ["Si", 0.1667, 0.6667, 0.171], ["Si", 0.3333, 0.0, 0.171], ["Si", 0.1667, 0.1667, 0.171], ["Si", 0.3333, 0.5, 0.171], ["Si", 0.5, 0.8333, 0.171], ["Si", 0.5, 0.3333, 0.171], ["Si", 0.6667, 0.6667, 0.171], ["Si", 0.8333, 0.0, 0.171], ["Si", 0.6667, 0.1667, 0.171], ["Si", 0.8333, 0.5, 0.171], ["Si", 0.0, 0.8333, 0.171], ["Si", 0.0, 0.3333, 0.171], ["C", 1.0, 0.5, 0.1852], ["C", 0.1667, 0.8333, 0.1852], ["C", 0.0, 0.0, 0.1852], ["C", 0.1667, 0.3333, 0.1852], ["C", 0.3333, 0.6667, 0.1852], ["C", 0.3333, 0.1667, 0.1852], ["C", 0.5, 0.5, 0.1852], ["C", 0.6667, 0.8333, 0.1852], ["C", 0.5, 1.0, 0.1852], ["C", 0.6667, 0.3333, 0.1852], ["C", 0.8333, 0.6667, 0.1852], ["C", 0.8333, 0.1667, 0.1852], ["Si", 1.0, 0.5, 0.228], ["Si", 0.1667, 0.8333, 0.228], ["Si", 0.0, 0.0, 0.228], ["Si", 0.1667, 0.3333, 0.228], ["Si", 0.3333, 0.6667, 0.228], ["Si", 0.3333, 0.1667, 0.228], ["Si", 0.5, 0.5, 0.228], ["Si", 0.6667, 0.8333, 0.228], ["Si", 0.5, 1.0, 0.228], ["Si", 0.6667, 0.3333, 0.228], ["Si", 0.8333, 0.6667, 0.228], ["Si", 0.8333, 0.1667, 0.228], ["C", 0.1667, 0.6667, 0.2423], ["C", 0.3333, 0.0, 0.2423], ["C", 0.1667, 0.1667, 0.2423], ["C", 0.3333, 0.5, 0.2423], ["C", 0.5, 0.8333, 0.2423], ["C", 0.5, 0.3333, 0.2423], ["C", 0.6667, 0.6667, 0.2423], ["C", 0.8333, 0.0, 0.2423], ["C", 0.6667, 0.1667, 0.2423], ["C", 0.8333, 0.5, 0.2423], ["C", 0.0, 0.8333, 0.2423], ["C", 0.0, 0.3333, 0.2423], ["H", 0.1667, 0.6667, 0.2666], ["H", 0.3333, 0.0, 0.2666], ["H", 0.1667, 0.1667, 0.2666], ["H", 0.3333, 0.5, 0.2666], ["H", 0.5, 0.8333, 0.2666], ["H", 0.5, 0.3333, 0.2666], ["H", 0.6667, 0.6667, 0.2666], ["H", 0.8333, 0.0, 0.2666], ["H", 0.6667, 0.1667, 0.2666], ["H", 0.8333, 0.5, 0.2666], ["H", 0.0, 0.8333, 0.2666], ["H", 0.0, 0.3333, 0.2666], ["In", 0.3361, 0.5452, 0.9353], ["In", 0.6536, 0.8969, 0.7513], ["O", 0.6549, 0.3294, 0.6594], ["O", 0.8265, 0.1471, 0.658], ["In", 0.0196, 0.6873, 0.935], ["O", 0.4749, 0.4888, 0.6591], ["O", 0.0125, 0.9201, 0.8278], ["O", 0.6174, 0.7801, 0.7111], ["Hf", 0.3424, 0.9803, 0.9342], ["In", 0.0533, 0.2155, 0.8138], ["In", 0.6923, 0.6796, 0.9365], ["O", 0.7303, 0.7998, 0.8407], ["In", 0.753, 0.7177, 0.694], ["Hf", 0.7002, 0.433, 0.7562], ["Hf", 0.1708, 0.8746, 0.8087], ["O", 0.0029, 0.0003, 0.9619], ["N", 0.2001, 0.8441, 0.7213], ["O", 0.637, 0.4709, 0.9118], ["In", 0.4755, 0.3185, 0.6894], ["O", 0.3641, 0.4751, 0.7834], ["O", 0.9885, 0.6964, 0.7864], ["O", 0.674, 0.8479, 0.9631], ["O", 0.7977, 0.3852, 0.8529], ["O", 0.4646, 0.8106, 0.8434], ["Hf", 0.3413, 0.6759, 0.8039], ["O", 0.8885, 0.0812, 0.8451], ["O", 0.9102, 0.5122, 0.906], ["O", 0.3607, 0.5412, 0.8377], ["O", 0.106, 0.0738, 0.8906], ["O", 0.5098, 0.0033, 0.9628], ["O", 0.6504, 0.3321, 0.9623], ["O", 0.0195, 0.2947, 0.8994], ["Hf", 0.1952, 0.4041, 0.8713], ["O", 0.0069, 0.4949, 0.6575], ["O", 0.3287, 0.375, 0.9048], ["O", 0.5186, 0.9511, 0.7202], ["O", 0.5051, 0.9794, 0.6587], ["N", 0.4959, 0.5105, 0.9603], ["O", 0.9994, 0.5072, 0.9632], ["Hf", 0.8259, 0.7389, 0.8071], ["O", 0.1751, 0.0068, 0.7733], ["In", 0.0791, 0.6482, 0.744], ["Hf", 0.019, 0.0135, 0.7499], ["Hf", 0.9647, 0.5113, 0.8214], ["O", 0.2877, 0.6148, 0.7185], ["O", 0.7147, 0.0795, 0.781], ["O", 0.8494, 0.743, 0.8965], ["In", 0.3287, 0.8063, 0.6915], ["O", 0.6599, 0.54, 0.7914], ["O", 0.3379, 0.6676, 0.6571], ["O", 0.3361, 0.8665, 0.786], ["In", 0.0294, 0.1516, 0.9307], ["O", 0.3712, 0.1119, 0.7068], ["N", 0.886, 0.4474, 0.7312], ["Hf", 0.6464, 0.9685, 0.9283], ["O", 0.4066, 0.1534, 0.9064], ["O", 0.8945, 0.6461, 0.84], ["O", 0.6569, 0.1108, 0.8425], ["Hf", 0.2303, 0.4269, 0.7492], ["In", 0.5318, 0.6798, 0.8675], ["Hf", 0.2956, 0.491, 0.6844], ["In", 0.8269, 0.3417, 0.938], ["O", 0.7188, 0.1751, 0.9075], ["O", 0.1616, 0.5505, 0.7753], ["N", 0.0567, 0.2246, 0.7669], ["O", 0.8209, 0.9921, 0.9037], ["O", 0.2434, 0.2727, 0.8405], ["O", 0.8328, 0.6475, 0.6591], ["In", 0.8424, 0.468, 0.6853], ["O", 0.5884, 0.5208, 0.8546], ["O", 0.4599, 0.9194, 0.9079], ["O", 0.1768, 0.8467, 0.9647], ["O", 0.3438, 0.1562, 0.9628], ["N", 0.8327, 0.0767, 0.7182], ["O", 0.1596, 0.3261, 0.6553], ["In", 0.3065, 0.1434, 0.8655], ["O", 0.83, 0.1601, 0.9612], ["O", 0.5451, 0.7746, 0.7887], ["O", 0.0111, 0.0108, 0.6582], ["O", 0.1814, 0.8325, 0.9068], ["Hf", 0.001, 0.1737, 0.6867], ["O", 0.2724, 0.597, 0.8916], ["In", 0.6125, 0.2003, 0.8059], ["O", 0.953, 0.8573, 0.7148], ["Hf", 0.1669, 0.9803, 0.6894], ["O", 0.8488, 0.6739, 0.963], ["N", 0.0339, 0.3761, 0.84], ["O", 0.3255, 0.6863, 0.9636], ["Hf", 0.7723, 0.5358, 0.8767], ["O", 0.2803, 0.9569, 0.847], ["Hf", 0.4602, 0.4264, 0.8183], ["In", 0.384, 0.0209, 0.7479], ["O", 0.1293, 0.1272, 0.7122], ["O", 0.1703, 0.3361, 0.9607], ["Hf", 0.9229, 0.9303, 0.8714], ["O", 0.368, 0.4123, 0.7167], ["O", 0.5614, 0.7373, 0.9118], ["O", 0.4659, 0.2478, 0.828], ["O", 0.6698, 0.4963, 0.7127], ["Hf", 0.8389, 0.2277, 0.8683], ["In", 0.8734, 0.2518, 0.751], ["Hf", 0.6608, 0.9721, 0.6869], ["O", 0.3136, 0.1604, 0.6569], ["Hf", 0.4624, 0.3337, 0.933], ["O", 0.1739, 0.6867, 0.8295], ["In", 0.671, 0.9471, 0.821], ["In", 0.3012, 0.7991, 0.8728], ["N", 0.5483, 0.2325, 0.762], ["O", 0.8238, 0.3844, 0.7892], ["O", 0.0985, 0.3606, 0.7085], ["O", 0.6829, 0.8365, 0.6569], ["O", 0.8367, 0.8768, 0.7737], ["O", 0.1759, 0.8411, 0.6575]]}, "definitions": "The barrier for holes is the channel's valence edge less the insulator's, and that for electrons is the insulator's conduction edge less the channel's. By our own rule, the glass's valence edge passes over one filled level for every 20 anions, which in oxides usually puts it 0.2 to 0.7 eV under the highest, and with nitrogen can put it further. Its conduction edge passes over up to as many empty levels that are spread over fewer than ten atoms.", "run_times": ["r²SCAN and HSE06 on the channel's crystal (8 atoms): 8 s on 16 vCPUs (Intel Xeon).", "melt, quench and vibrations of the glass with PET-MAD, 6 runs (112 atoms): 1,562 to 2,369 s each on 4 vCPUs (AMD EPYC, Intel Xeon).", "r²SCAN relaxation of the glass in the DFT code, 6 runs (112 atoms): 341 to 787 s each on 16 vCPUs (Intel Xeon).", "levels of the glass in the DFT code, once with HSE06 and twice with dielectric-dependent PBE0, 6 runs (112 atoms): 690 to 1,390 s each on 16 vCPUs (Intel Xeon).", "melt and quench of the insulator on the channel with PET-MAD, 10 runs (281 atoms): 722 to 1,488 s each on 16 vCPUs (AMD EPYC, Intel Xeon).", "r²SCAN relaxation of the stack in the DFT code, 10 runs (377 atoms): 362 to 804 s each on 16 vCPUs (Intel Xeon)."]}